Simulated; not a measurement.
{"formula": "CsK2LaCl6", "space_group": "R3", "property": "refractive index and optical absorption", "method": {"name": "r²SCAN+rVV10 by independent particles, moved to HSE06's gap, without excitons, local fields, phonons or spin–orbit coupling", "program": "dft", "known_error": "In our tests on 54 crystals with direct gaps over 1.2 eV, it missed the refractive index measured below the gap by 3% on average, while Abbe numbers were about a quarter too high, and absorption near the edge was often only half the measured."}, "notes": ["r²SCAN+rVV10 misplaces the f levels of La, so the transitions from or to them are unreliable.", "The onsets rest on HSE06's gap, which is too narrow in such halides, and leave out excitons, which lower a real edge and so take back part of that error. In our tests on five, that gap lay from 1.5 eV under the measured edge of absorption to 0.3 above it.", "Coordinates of k are in the reciprocal axes of the conventional cell.", "The remaining notes are on the crystal's structure and ground state.", "The gap of a halide in r²SCAN+rVV10 is typically 25 to 35% too narrow, by our tests."], "caution": "Some of these results are doubtful; see the notes after them.", "values": {"refractive_index_at_long_wavelengths": 1.56, "electronic_permittivity": 2.44, "refractive_index_at_589_nm": 1.58, "birefringence_at_long_wavelengths": 0.004, "birefringence_at_589_nm": 0.004, "abbe_number": 49, "onset_of_direct_absorption_at_1_per_μm_eV": 6.77, "onset_above_band_gap_eV": 0.13, "onset_of_direct_absorption_at_10_per_μm_eV": 6.83, "direct_absorption_at_589_nm_per_μm": 0, "efficiency_of_an_ideal_solar_cell_0.5_μm_thick_by_direct_absorption_percent": 0.0}, "structure": {"cell": {"a": 7.858, "c": 20.284}, "sites": [["Cs", "3a", 0, 0, 0], ["K", "3a", 0, 0, 0.2099], ["K", "3a", 0, 0, 0.7277], ["La", "3a", 0, 0, 0.5217], ["Cl", "9b", 0.0358, 0.3447, 0.1205], ["Cl", "9b", 0.0896, 0.712, 0.2789]], "relaxed_in": "r²SCAN+rVV10", "starting_structure": "a calculated one from the Alexandria database"}, "ground_state": {"method": "r²SCAN+rVV10", "program": "dft", "energy_above_hull_meV_per_atom": 72, "magnetic_order": "none"}, "notes_on_the_results": {"notes": ["Every transition is moved up by 1.47 eV, which makes the least direct gap 6.74 eV, as in HSE06. The band gap in HSE06 is 6.64 eV, and without phonons nothing is absorbed between the two.", "The transition across r²SCAN+rVV10's least direct gap, at a point near k = (0.42, −0.42, 0.44), is forbidden or nearly so: its Kane energy 2|p|²/m is under 0.01 eV. The first transition at that point whose mean Kane energy is 1 eV or more lies 1.26 eV higher. But absorption is strong just above that gap, so the transition across the least direct gap doesn't describe the edge.", "The polarisations' onsets lie close together: their spread, from where one reaches 1 per μm to where all do, is 0.04 eV.", "Up to 14 eV, the mean ε₂, smoothed by 0.1 eV, has peaks of 0.89 at 7.0 eV, 4.3 at 8.1 eV and 2.9 at 9.7 eV.", "Spin–orbit coupling, which is left out, narrows the band gap by 0.09 eV, and may move the onsets by as much."]}, "run_times": {"this_property": ["HSE06 single point with band energies (10 atoms, 16 k-points, bands at 3 k-points): 26 s on 16 vCPUs (Intel Xeon).", "r²SCAN+rVV10 single point with independent-particle optics (10 atoms, 4×4×4 k-mesh, 114 bands, k·p interpolation between the k-points): 87 s on 4 vCPUs (Intel Xeon).", "r²SCAN+rVV10 single point with independent-particle optics (10 atoms, 4×4×4 k-mesh, 1 k-point for the optics, 45 empty bands): 54 s on 4 vCPUs (Intel Xeon).", "Together these used 16 vCPU-minutes."]}}